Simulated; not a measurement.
{"formula": "TlCrBr2F", "space_group": "P4/mmm", "property": "band gap", "method": {"name": "HSE06, without phonons or spin–orbit coupling", "program": "dft", "known_error": "In our tests on 44 magnetic insulators of 3d metals, HSE06 missed the measured gap, mostly an edge of absorption, by 0.7 eV on average, and was usually too wide."}, "notes": ["Whether the gap is direct is judged in the zone of the magnetic cell, which is twice as large as the crystal's primitive cell and folds its bands.", "Spin–orbit coupling, which is left out, may narrow this gap.", "In our tests on 202 insulators with thallium, it took 0.15 eV off the gap in the median, and up to 1.0.", "HSE06 can hold up moments and open a false gap in a compound that is really a metal, as many with one d electron or a mixed valence are.", "HSE06 with spin–orbit coupling isn't set up here for magnets.", "The remaining notes are on the crystal's structure and ground state.", "r²SCAN+U+rVV10 can choose the wrong magnetic order, or give one to a crystal that really has none."], "caution": "The crystal's structure or ground state is in some doubt; see the notes after the results.", "structure": {"cell": {"a": 5.475, "c": 3.914}, "sites": [["Tl", "1a", 0, 0, 0], ["Cr", "1d", 0.5, 0.5, 0.5], ["Br", "2e", 0, 0.5, 0.5], ["F", "1c", 0.5, 0.5, 0]], "relaxed_in": "r²SCAN+U+rVV10 (U = 1 eV on Cr)", "starting_structure": "a calculated one from the Alexandria database"}, "values": {"band_gap_eV": 1.1, "gap_type": "indirect", "least_direct_gap_eV": 2.71, "band_gap_with_spin_orbit_eV": null, "sizes_of_the_largest_moments_within_atomic_spheres_μB": {"Cr": 3.08}}, "ground_state": {"method": "r²SCAN+U+rVV10", "program": "dft", "energy_above_hull_meV_per_atom": 10, "band_gap_eV": 0.0, "band_gap_with_spin_orbit_eV": 0.0, "magnetic_order": "antiferromagnetic"}, "notes_on_the_results": {"notes": ["The structure was relaxed as a metal's, since r²SCAN+U+rVV10 leaves it no gap.", "The remaining notes are on the crystal's structure and ground state.", "The lowest calculated mixture of competing phases rests on the fitted energy of Cr, with which that metal's compounds are usually off by 0.1 eV for each of its atoms, and seldom by over 0.3. Alloys and other metal-rich compounds of Cr are left out in r²SCAN+U+rVV10, and one of them might lower the mixture.", "The Cr ions lie on a symmetry axis and, by a rough count from the net moment, may have their d level partly filled, and no run started from a Jahn–Teller distortion that alternates from ion to ion. So r²SCAN+U+rVV10 could have missed a gap that needs such a distortion, or an order of the orbitals or charges.", "The crystal comes out as a metal with its U, which suits insulators: a U favours moments, and an order of charges or orbitals that would open a gap can be missed."]}, "run_times": {"this_property": ["HSE06 single point (10 atoms, 64 k-points, spin-polarised): 23 s on 16 vCPUs (Intel Xeon).", "HSE06 single point with band energies (10 atoms, 64 k-points, bands at 3 k-points, spin-polarised): 20 s on 16 vCPUs (AMD EPYC).", "Together these used 11 vCPU-minutes."]}}